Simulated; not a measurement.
{"series": "Ions by the loss of NMe2 from MCl(NMe2), in the gas", "what_changes": "the central atom, M", "about": "These values are gathered from the members' own records, and the series may have further members that aren't given here. A pair of members is compared in the methods that have both. The methods disagree on it if two put it in opposite orders, each by more than any stated margin, and it's otherwise too close to tell if one is within that margin. Signs are counted likewise. A percentage is null where the mean size is within the margin. Agreement between methods doesn't show that they're right.", "quantities": [{"quantity": "the threshold at 0 K of dissociative attachment, with the electron on what is lost, in eV", "methods_and_checks": ["A threshold is the least energy that an electron has to bring for the parts at rest, with no barrier or resonance calculated, and a negative one means that the step gives out energy. Single points in PySCF, in a triple-zeta basis with diffuse functions (quadruple zeta for CCSD(T)), on ωB97X-D3(BJ) structures, with a shared spin–orbit shift and, unless the value is vertical, zero-point energy. A member may never have been made. Each ion has the lowest form that any start reached. Other isomers weren't searched for, and may lie lower. Thresholds of attachment aren't checked against measurements."], "members": [{"member": "e⁻ + MgCl(NMe2) → MgCl + NMe2⁻", "ωB97M-V": 2.41, "PBE0-D3(BJ)": 2.22, "r²SCAN-D4": 2.14, "B2GP-PLYP-D3(BJ)": 2.36, "CCSD(T)": 2.43}, {"member": "e⁻ + TiCl(NMe2) → TiCl + NMe2⁻", "ωB97M-V": 3.03, "PBE0-D3(BJ)": 3.07, "r²SCAN-D4": 3.1, "B2GP-PLYP-D3(BJ)": 3.17, "CCSD(T)": 3.32}, {"member": "e⁻ + ZrCl(NMe2) → ZrCl + NMe2⁻", "note": "The methods disagree on the spin of ZrCl(NMe2): the singlet is lower in ωB97M-V, by up to 0.02 eV. The relaxed ZrCl(NMe2) is taken as the triplet in every method. The doublet of ZrCl lies too close to its quartet to be sure of its spin.", "ωB97M-V": 3.49, "PBE0-D3(BJ)": 3.51, "r²SCAN-D4": 3.43, "B2GP-PLYP-D3(BJ)": 3.72, "CCSD(T)": 3.71}, {"member": "e⁻ + HfCl(NMe2) → HfCl + NMe2⁻", "note": "In the reference determinant of B2GP-PLYP-D3(BJ), HfCl is a mixture of spins (⟨S²⟩ is 0.90, against 0.75 for a pure doublet), which makes B2GP-PLYP-D3(BJ) less sure.", "ωB97M-V": 3.57, "PBE0-D3(BJ)": 3.6, "r²SCAN-D4": 3.67, "B2GP-PLYP-D3(BJ)": 3.78, "CCSD(T)": 3.67}, {"member": "e⁻ + TaCl(NMe2) → TaCl + NMe2⁻", "note": "The methods disagree on the spin of TaCl(NMe2): the quartet is lower in PBE0-D3(BJ) and r²SCAN-D4, by up to 0.08 eV. The relaxed TaCl(NMe2) is taken as the doublet in every method. The methods disagree on the spin of TaCl: the quintet is lower in PBE0-D3(BJ) and r²SCAN-D4, by up to 0.22 eV. The relaxed TaCl is taken as the triplet in every method. Its own record has more doubts.", "ωB97M-V": 3.72, "PBE0-D3(BJ)": 3.9, "r²SCAN-D4": 4.04, "B2GP-PLYP-D3(BJ)": 3.94, "CCSD(T)": 3.78}, {"member": "e⁻ + MoCl(NMe2) → MoCl + NMe2⁻", "ωB97M-V": 2.46, "PBE0-D3(BJ)": 2.52, "r²SCAN-D4": 2.5, "B2GP-PLYP-D3(BJ)": 2.68, "CCSD(T)": 2.65}, {"member": "e⁻ + ZnCl(NMe2) → ZnCl + NMe2⁻", "ωB97M-V": 2.35, "PBE0-D3(BJ)": 2.27, "r²SCAN-D4": 2.21, "B2GP-PLYP-D3(BJ)": 2.39, "CCSD(T)": 2.57}, {"member": "e⁻ + BCl(NMe2) → BCl + NMe2⁻", "ωB97M-V": 3.09, "PBE0-D3(BJ)": 3.49, "r²SCAN-D4": 3.46, "B2GP-PLYP-D3(BJ)": 3.33, "CCSD(T)": 3.06}, {"member": "e⁻ + AlCl(NMe2) → AlCl + NMe2⁻", "ωB97M-V": 1.22, "PBE0-D3(BJ)": 1.52, "r²SCAN-D4": 1.62, "B2GP-PLYP-D3(BJ)": 1.5, "CCSD(T)": 1.42}, {"member": "e⁻ + GaCl(NMe2) → GaCl + NMe2⁻", "ωB97M-V": 0.27, "PBE0-D3(BJ)": 0.41, "r²SCAN-D4": 0.44, "B2GP-PLYP-D3(BJ)": 0.45, "CCSD(T)": 0.39}, {"member": "e⁻ + InCl(NMe2) → InCl + NMe2⁻", "ωB97M-V": 0.04, "PBE0-D3(BJ)": 0.13, "r²SCAN-D4": 0.13, "B2GP-PLYP-D3(BJ)": 0.07, "CCSD(T)": -0.02}, {"member": "e⁻ + SiCl(NMe2) → SiCl + NMe2⁻", "ωB97M-V": 3.61, "PBE0-D3(BJ)": 3.5, "r²SCAN-D4": 3.41, "B2GP-PLYP-D3(BJ)": 3.59, "CCSD(T)": 3.58}, {"member": "e⁻ + GeCl(NMe2) → GeCl + NMe2⁻", "ωB97M-V": 2.81, "PBE0-D3(BJ)": 2.82, "r²SCAN-D4": 2.77, "B2GP-PLYP-D3(BJ)": 2.95, "CCSD(T)": 2.91}, {"member": "e⁻ + SnCl(NMe2) → SnCl + NMe2⁻", "ωB97M-V": 2.26, "PBE0-D3(BJ)": 2.27, "r²SCAN-D4": 2.23, "B2GP-PLYP-D3(BJ)": 2.4, "CCSD(T)": 2.37}, {"member": "e⁻ + SeCl(NMe2) → SeCl + NMe2⁻", "ωB97M-V": 1.82, "PBE0-D3(BJ)": 1.87, "r²SCAN-D4": 1.78, "B2GP-PLYP-D3(BJ)": 1.9, "CCSD(T)": 1.89}, {"member": "e⁻ + TeCl(NMe2) → TeCl + NMe2⁻", "ωB97M-V": 1.45, "PBE0-D3(BJ)": 1.5, "r²SCAN-D4": 1.39, "B2GP-PLYP-D3(BJ)": 1.55, "CCSD(T)": 1.52}], "agreement": {"margin": 0.05, "all methods": {"on_each_member's_sign": {"agree": 15, "disagree": 0, "too_close_to_tell": 1}, "on_each_pair's_order": {"agree": 109, "disagree": 5, "too_close_to_tell": 6}}, "PBE0-D3(BJ) against ωB97M-V": {"on_each_member's_sign": {"agree": 15, "disagree": 0, "too_close_to_tell": 1}, "on_each_pair's_order": {"agree": 111, "disagree": 0, "too_close_to_tell": 9}, "mean_difference": 0.0625, "mean_absolute_difference_as_percent_of_the_mean_size": 4.7, "mean_absolute_difference_in_changes_between_members_as_percent_of_their_mean_size": 12.1}, "r²SCAN-D4 against ωB97M-V": {"on_each_member's_sign": {"agree": 15, "disagree": 0, "too_close_to_tell": 1}, "on_each_pair's_order": {"agree": 111, "disagree": 3, "too_close_to_tell": 6}, "mean_difference": 0.045, "mean_absolute_difference_as_percent_of_the_mean_size": 6.4, "mean_absolute_difference_in_changes_between_members_as_percent_of_their_mean_size": 17.0}, "B2GP-PLYP-D3(BJ) against ωB97M-V": {"on_each_member's_sign": {"agree": 15, "disagree": 0, "too_close_to_tell": 1}, "on_each_pair's_order": {"agree": 113, "disagree": 1, "too_close_to_tell": 6}, "mean_difference": 0.136, "mean_absolute_difference_as_percent_of_the_mean_size": 6.2, "mean_absolute_difference_in_changes_between_members_as_percent_of_their_mean_size": 8.8}, "CCSD(T) against ωB97M-V": {"on_each_member's_sign": {"agree": 15, "disagree": 0, "too_close_to_tell": 1}, "on_each_pair's_order": {"agree": 114, "disagree": 3, "too_close_to_tell": 3}, "mean_difference": 0.103, "mean_absolute_difference_as_percent_of_the_mean_size": 5.0, "mean_absolute_difference_in_changes_between_members_as_percent_of_their_mean_size": 9.0}}}, {"quantity": "the threshold at 0 K of dissociative ionisation, in eV", "methods_and_checks": ["A threshold is the least energy that an electron has to bring for the parts at rest, with no barrier or resonance calculated, and a negative one means that the step gives out energy. Single points in PySCF, in a triple-zeta basis with diffuse functions (quadruple zeta for CCSD(T)), on ωB97X-D3(BJ) structures, with a shared spin–orbit shift and, unless the value is vertical, zero-point energy. A member may never have been made. Each ion has the lowest form that any start reached. Other isomers weren't searched for, and may lie lower. The check that follows covers only the members that are marked as within it. On 16 measured thresholds of dissociative ionisation (of halomethanes, three hydrides and three carbonyls), ωB97M-V is off by a mean of 0.25 eV (2.1%), which passes the limit of 3% that was set beforehand, as do its trends."], "members": [{"member": "e⁻ + MgCl(NMe2) → MgCl⁺ + NMe2 + 2 e⁻", "ωB97M-V": 10.5, "PBE0-D3(BJ)": 10.45, "r²SCAN-D4": 10.33, "B2GP-PLYP-D3(BJ)": 10.58, "CCSD(T)": 10.64}, {"member": "e⁻ + TiCl(NMe2) → TiCl⁺ + NMe2 + 2 e⁻", "note": "ωB97M-V is 0.42 eV from CCSD(T) for this value, so the main value is unsure.", "ωB97M-V": 10.41, "PBE0-D3(BJ)": 10.53, "r²SCAN-D4": 10.68, "B2GP-PLYP-D3(BJ)": 10.6, "CCSD(T)": 10.83}, {"member": "e⁻ + ZrCl(NMe2) → ZrCl⁺ + NMe2 + 2 e⁻", "note": "The methods disagree on the spin of ZrCl(NMe2): the singlet is lower in ωB97M-V, by up to 0.02 eV. The relaxed ZrCl(NMe2) is taken as the triplet in every method.", "ωB97M-V": 10.48, "PBE0-D3(BJ)": 10.53, "r²SCAN-D4": 10.5, "B2GP-PLYP-D3(BJ)": 10.64, "CCSD(T)": 10.7}, {"member": "e⁻ + HfCl(NMe2) → HfCl⁺ + NMe2 + 2 e⁻", "note": "In ωB97M-V, HfCl⁺ is a mixture of spins (⟨S²⟩ is 0.39, against 0.00 for a pure singlet), and no energy is corrected for that.", "ωB97M-V": 11.02, "PBE0-D3(BJ)": 10.92, "r²SCAN-D4": 10.9, "B2GP-PLYP-D3(BJ)": 11.22, "CCSD(T)": 11.26}, {"member": "e⁻ + TaCl(NMe2) → TaCl⁺ + NMe2 + 2 e⁻", "note": "The methods disagree on the spin of TaCl(NMe2): the quartet is lower in PBE0-D3(BJ) and r²SCAN-D4, by up to 0.08 eV. The relaxed TaCl(NMe2) is taken as the doublet in every method. In ωB97M-V, TaCl(NMe2) is a mixture of spins (⟨S²⟩ is 0.94, against 0.75 for a pure doublet), and no energy is corrected for that.", "ωB97M-V": 11.79, "PBE0-D3(BJ)": 11.57, "r²SCAN-D4": 11.61, "B2GP-PLYP-D3(BJ)": 11.82, "CCSD(T)": 11.84}, {"member": "e⁻ + MoCl(NMe2) → MoCl⁺ + NMe2 + 2 e⁻", "note": "ωB97M-V is 0.38 eV from CCSD(T) for this value, so the main value is unsure.", "ωB97M-V": 10.92, "PBE0-D3(BJ)": 11.06, "r²SCAN-D4": 11.21, "B2GP-PLYP-D3(BJ)": 11.18, "CCSD(T)": 11.3}, {"member": "e⁻ + ZnCl(NMe2) → ZnCl⁺ + NMe2 + 2 e⁻", "ωB97M-V": 11.7, "PBE0-D3(BJ)": 11.64, "r²SCAN-D4": 11.74, "B2GP-PLYP-D3(BJ)": 11.77, "CCSD(T)": 11.95}, {"member": "e⁻ + BCl(NMe2) → BCl⁺ + NMe2 + 2 e⁻", "ωB97M-V": 13.49, "PBE0-D3(BJ)": 13.59, "r²SCAN-D4": 13.41, "B2GP-PLYP-D3(BJ)": 13.53, "CCSD(T)": 13.56}, {"member": "e⁻ + AlCl(NMe2) → AlCl⁺ + NMe2 + 2 e⁻", "ωB97M-V": 10.98, "PBE0-D3(BJ)": 11.05, "r²SCAN-D4": 10.99, "B2GP-PLYP-D3(BJ)": 11.09, "CCSD(T)": 11.18}, {"member": "e⁻ + GaCl(NMe2) → GaCl⁺ + NMe2 + 2 e⁻", "ωB97M-V": 10.66, "PBE0-D3(BJ)": 10.63, "r²SCAN-D4": 10.67, "B2GP-PLYP-D3(BJ)": 10.76, "CCSD(T)": 10.84}, {"member": "e⁻ + SiCl(NMe2) → SiCl⁺ + NMe2 + 2 e⁻", "ωB97M-V": 11.2, "PBE0-D3(BJ)": 11.34, "r²SCAN-D4": 11.29, "B2GP-PLYP-D3(BJ)": 11.33, "CCSD(T)": 11.39}, {"member": "e⁻ + GeCl(NMe2) → GeCl⁺ + NMe2 + 2 e⁻", "ωB97M-V": 10.59, "PBE0-D3(BJ)": 10.64, "r²SCAN-D4": 10.65, "B2GP-PLYP-D3(BJ)": 10.75, "CCSD(T)": 10.8}, {"member": "e⁻ + SnCl(NMe2) → SnCl⁺ + NMe2 + 2 e⁻", "ωB97M-V": 9.88, "PBE0-D3(BJ)": 9.86, "r²SCAN-D4": 9.87, "B2GP-PLYP-D3(BJ)": 9.99, "CCSD(T)": 10.04}, {"member": "e⁻ + SeCl(NMe2) → SeCl⁺ + NMe2 + 2 e⁻", "ωB97M-V": 11.62, "PBE0-D3(BJ)": 11.55, "r²SCAN-D4": 11.42, "B2GP-PLYP-D3(BJ)": 11.63, "CCSD(T)": 11.73}, {"member": "e⁻ + TeCl(NMe2) → TeCl⁺ + NMe2 + 2 e⁻", "ωB97M-V": 10.81, "PBE0-D3(BJ)": 10.73, "r²SCAN-D4": 10.57, "B2GP-PLYP-D3(BJ)": 10.82, "CCSD(T)": 10.88}], "agreement": {"margin": 0.05, "all methods": {"on_each_member's_sign": {"agree": 15, "disagree": 0}, "on_each_pair's_order": {"agree": 91, "disagree": 9, "too_close_to_tell": 5}}, "PBE0-D3(BJ) against ωB97M-V": {"on_each_member's_sign": {"agree": 15, "disagree": 0}, "on_each_pair's_order": {"agree": 96, "disagree": 3, "too_close_to_tell": 6}, "mean_difference": 0.00267, "mean_absolute_difference_as_percent_of_the_mean_size": 0.8, "mean_absolute_difference_in_changes_between_members_as_percent_of_their_mean_size": 13.5}, "r²SCAN-D4 against ωB97M-V": {"on_each_member's_sign": {"agree": 15, "disagree": 0}, "on_each_pair's_order": {"agree": 92, "disagree": 8, "too_close_to_tell": 5}, "mean_difference": -0.014, "mean_absolute_difference_as_percent_of_the_mean_size": 1.1, "mean_absolute_difference_in_changes_between_members_as_percent_of_their_mean_size": 20.3}, "B2GP-PLYP-D3(BJ) against ωB97M-V": {"on_each_member's_sign": {"agree": 15, "disagree": 0}, "on_each_pair's_order": {"agree": 97, "disagree": 1, "too_close_to_tell": 7}, "mean_difference": 0.111, "mean_absolute_difference_as_percent_of_the_mean_size": 1.0, "mean_absolute_difference_in_changes_between_members_as_percent_of_their_mean_size": 9.7}, "CCSD(T) against ωB97M-V": {"on_each_member's_sign": {"agree": 15, "disagree": 0}, "on_each_pair's_order": {"agree": 93, "disagree": 4, "too_close_to_tell": 8}, "mean_difference": 0.193, "mean_absolute_difference_as_percent_of_the_mean_size": 1.7, "mean_absolute_difference_in_changes_between_members_as_percent_of_their_mean_size": 13.3}}}, {"quantity": "the threshold at 0 K of dissociative attachment, with the electron on what remains, in eV", "methods_and_checks": ["A threshold is the least energy that an electron has to bring for the parts at rest, with no barrier or resonance calculated, and a negative one means that the step gives out energy. Single points in PySCF, in a triple-zeta basis with diffuse functions (quadruple zeta for CCSD(T)), on ωB97X-D3(BJ) structures, with a shared spin–orbit shift and, unless the value is vertical, zero-point energy. A member may never have been made. Each ion has the lowest form that any start reached. Other isomers weren't searched for, and may lie lower. Thresholds of attachment aren't checked against measurements."], "members": [{"member": "e⁻ + MgCl(NMe2) → MgCl⁻ + NMe2", "ωB97M-V": 1.25, "PBE0-D3(BJ)": 1.11, "r²SCAN-D4": 1.16, "B2GP-PLYP-D3(BJ)": 1.35, "CCSD(T)": 1.35}, {"member": "e⁻ + TiCl(NMe2) → TiCl⁻ + NMe2", "ωB97M-V": 2.33, "PBE0-D3(BJ)": 2.49, "r²SCAN-D4": 2.62, "B2GP-PLYP-D3(BJ)": 2.5, "CCSD(T)": 2.54}, {"member": "e⁻ + ZrCl(NMe2) → ZrCl⁻ + NMe2", "note": "The methods disagree on the spin of ZrCl(NMe2): the singlet is lower in ωB97M-V, by up to 0.02 eV. The relaxed ZrCl(NMe2) is taken as the triplet in every method. In the reference determinant of B2GP-PLYP-D3(BJ), ZrCl⁻ is a mixture of spins (⟨S²⟩ is 2.22, against 2.00 for a pure triplet), which makes B2GP-PLYP-D3(BJ) less sure.", "ωB97M-V": 2.83, "PBE0-D3(BJ)": 2.96, "r²SCAN-D4": 2.93, "B2GP-PLYP-D3(BJ)": 3.11, "CCSD(T)": 2.93}, {"member": "e⁻ + HfCl(NMe2) → HfCl⁻ + NMe2", "ωB97M-V": 3.71, "PBE0-D3(BJ)": 3.49, "r²SCAN-D4": 3.47, "B2GP-PLYP-D3(BJ)": 3.88, "CCSD(T)": 3.8}, {"member": "e⁻ + TaCl(NMe2) → TaCl⁻ + NMe2", "note": "The methods disagree on the spin of TaCl(NMe2): the quartet is lower in PBE0-D3(BJ) and r²SCAN-D4, by up to 0.08 eV. The relaxed TaCl(NMe2) is taken as the doublet in every method. In ωB97M-V, TaCl(NMe2) is a mixture of spins (⟨S²⟩ is 0.94, against 0.75 for a pure doublet), and no energy is corrected for that.", "ωB97M-V": 3.06, "PBE0-D3(BJ)": 3.08, "r²SCAN-D4": 3.18, "B2GP-PLYP-D3(BJ)": 3.24, "CCSD(T)": 3.14}, {"member": "e⁻ + MoCl(NMe2) → MoCl⁻ + NMe2", "note": "The quintet of MoCl⁻ lies too close to its septet to be sure of its spin.", "ωB97M-V": 1.8, "PBE0-D3(BJ)": 1.78, "r²SCAN-D4": 1.73, "B2GP-PLYP-D3(BJ)": 2.07, "CCSD(T)": 1.93}, {"member": "e⁻ + ZnCl(NMe2) → ZnCl⁻ + NMe2", "ωB97M-V": 0.66, "PBE0-D3(BJ)": 0.61, "r²SCAN-D4": 0.56, "B2GP-PLYP-D3(BJ)": 0.75, "CCSD(T)": 0.93}, {"member": "e⁻ + BCl(NMe2) → BCl⁻ + NMe2", "ωB97M-V": 3.69, "PBE0-D3(BJ)": 3.77, "r²SCAN-D4": 3.66, "B2GP-PLYP-D3(BJ)": 3.85, "CCSD(T)": 3.7}, {"member": "e⁻ + AlCl(NMe2) → AlCl⁻ + NMe2", "ωB97M-V": 1.68, "PBE0-D3(BJ)": 1.65, "r²SCAN-D4": 1.69, "B2GP-PLYP-D3(BJ)": 1.87, "CCSD(T)": 1.79}, {"member": "e⁻ + GaCl(NMe2) → GaCl⁻ + NMe2", "ωB97M-V": 0.58, "PBE0-D3(BJ)": 0.54, "r²SCAN-D4": 0.52, "B2GP-PLYP-D3(BJ)": 0.75, "CCSD(T)": 0.71}, {"member": "e⁻ + SiCl(NMe2) → SiCl⁻ + NMe2", "ωB97M-V": 2.97, "PBE0-D3(BJ)": 2.6, "r²SCAN-D4": 2.44, "B2GP-PLYP-D3(BJ)": 2.89, "CCSD(T)": 2.87}, {"member": "e⁻ + GeCl(NMe2) → GeCl⁻ + NMe2", "ωB97M-V": 2.05, "PBE0-D3(BJ)": 1.89, "r²SCAN-D4": 1.78, "B2GP-PLYP-D3(BJ)": 2.17, "CCSD(T)": 2.13}, {"member": "e⁻ + SnCl(NMe2) → SnCl⁻ + NMe2", "ωB97M-V": 1.42, "PBE0-D3(BJ)": 1.29, "r²SCAN-D4": 1.18, "B2GP-PLYP-D3(BJ)": 1.57, "CCSD(T)": 1.51}, {"member": "e⁻ + SeCl(NMe2) → SeCl⁻ + NMe2", "ωB97M-V": -0.11, "PBE0-D3(BJ)": -0.07, "r²SCAN-D4": -0.15, "B2GP-PLYP-D3(BJ)": -0.01, "CCSD(T)": -0.04}, {"member": "e⁻ + TeCl(NMe2) → TeCl⁻ + NMe2", "ωB97M-V": -0.38, "PBE0-D3(BJ)": -0.36, "r²SCAN-D4": -0.45, "B2GP-PLYP-D3(BJ)": -0.26, "CCSD(T)": -0.29}], "agreement": {"margin": 0.05, "all methods": {"on_each_member's_sign": {"agree": 14, "disagree": 0, "too_close_to_tell": 1}, "on_each_pair's_order": {"agree": 98, "disagree": 3, "too_close_to_tell": 4}}, "PBE0-D3(BJ) against ωB97M-V": {"on_each_member's_sign": {"agree": 15, "disagree": 0}, "on_each_pair's_order": {"agree": 103, "disagree": 1, "too_close_to_tell": 1}, "mean_difference": -0.0473, "mean_absolute_difference_as_percent_of_the_mean_size": 5.6, "mean_absolute_difference_in_changes_between_members_as_percent_of_their_mean_size": 10.4}, "r²SCAN-D4 against ωB97M-V": {"on_each_member's_sign": {"agree": 15, "disagree": 0}, "on_each_pair's_order": {"agree": 98, "disagree": 2, "too_close_to_tell": 5}, "mean_difference": -0.0813, "mean_absolute_difference_as_percent_of_the_mean_size": 7.9, "mean_absolute_difference_in_changes_between_members_as_percent_of_their_mean_size": 13.9}, "B2GP-PLYP-D3(BJ) against ωB97M-V": {"on_each_member's_sign": {"agree": 14, "disagree": 0, "too_close_to_tell": 1}, "on_each_pair's_order": {"agree": 102, "disagree": 1, "too_close_to_tell": 2}, "mean_difference": 0.146, "mean_absolute_difference_as_percent_of_the_mean_size": 8.2, "mean_absolute_difference_in_changes_between_members_as_percent_of_their_mean_size": 5.8}, "CCSD(T) against ωB97M-V": {"on_each_member's_sign": {"agree": 14, "disagree": 0, "too_close_to_tell": 1}, "on_each_pair's_order": {"agree": 103, "disagree": 1, "too_close_to_tell": 1}, "mean_difference": 0.0973, "mean_absolute_difference_as_percent_of_the_mean_size": 5.8, "mean_absolute_difference_in_changes_between_members_as_percent_of_their_mean_size": 5.5}}}]}